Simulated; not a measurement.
{"formula": "CuAl2AsSe2", "space_group": "I-4m2", "property": "surface energy and band edges", "of": {"face": "(1 0 0)", "termination": "CuAl2AsSe2, with CuAl2AsSe2 at 1.98 Å beneath it as cut"}, "method": {"name": "r²SCAN on a slab, with HSE06 for the band edges that are marked so", "program": "dft", "known_error": "In our tests on ten faces, ionisation energies were on average 0.4 eV off in HSE06 and 0.8 in r²SCAN, and up to 1.1 and 1.7 too low (MgO), and seven faces' affinities 0.3 and 0.4 eV off on average, and up to 0.9 and 1.2; the surface energy is untested."}, "notes": ["The band edges given are the crystal's own.", "The surface stress is rough: in our test on one face of a metal, it went from 0.8 to 1.9 N/m with the mesh and the thickness.", "The cut breaks 3.0 Al–As (2.44 Å), 3.0 Al–Se (2.43 Å) and 3.0 Cu–Se (2.41 Å) bonds per nm², for the two new faces together.", "The slab is bare and stoichiometric. A learned potential (PET-OMat) chose its cut and starting positions, from which r²SCAN relaxed it, with its middle held. A reconstruction may have been missed.", "The remaining notes are on the crystal's structure and ground state.", "r²SCAN puts Cu's and Ag's filled d levels too high, so such a compound's gap is typically 0.6 to 1.1 eV too narrow, and can close."], "caution": "Some of these results are doubtful; see the notes after them.", "values": {"surface_energy_J_per_m2": 0.67, "ionisation_energy_eV": 5.06, "electron_affinity_eV": 3.91, "ionisation_energy_hse06_eV": 5.67, "electron_affinity_hse06_eV": 3.84, "work_function_eV": 4.42, "gap_at_face_eV": 0.0, "tensile_surface_stress_averaged_over_directions_N_per_m": 0.8, "outer_atoms_move_out_from_slab_middle_A": {"Cu": -0.66, "Al": -0.59, "As": 0.25, "Se": {"least": 0.07, "greatest": 0.38}}}, "structure": {"cell": {"a": 3.954, "c": 16.907}, "sites": [["Cu", "2a", 0, 0, 0], ["Al", "4e", 0, 0, 0.3344], ["As", "2c", 0, 0.5, 0.25], ["Se", "4f", 0, 0.5, 0.5819]], "relaxed_in": "r²SCAN", "starting_structure": "a calculated one, made by putting other elements into a structure from the Materials Project or the Crystallography Open Database and relaxing it with the learned potential PET-OMat", "slab": {"atoms": 54, "thickness_A": 17.8, "surface_cell": {"a": 3.95, "b": 16.91, "gamma": 90.0}}}, "ground_state": {"method": "r²SCAN", "program": "dft", "energy_above_hull_meV_per_atom": 13, "magnetic_order": "none"}, "notes_on_the_results": {"notes": ["The face has states of its own at the Fermi level. Moments or a larger reconstruction could open a gap and lower the energy.", "HSE06 was run on a mesh that is coarse for a slab with no gap, so its band edges are less sure."]}, "run_times": {"this_property": ["The learned potential PET-OMat, first guess at the structure, which DFT may not use (6 atoms): 14 s on 4 vCPUs (Intel Xeon).", "The learned potential PET-OMat, screening and relaxations of candidate slabs, 3 runs (at most 128 atoms): from 25 s (1 face) to 6.2 min (13 faces) on 16 vCPUs, summing to 7.8 min.", "r²SCAN relaxation in a fixed cell (24 atoms, 9 k-points, cell with vacuum, 4 steps): 25 s on 4 vCPUs (AMD EPYC).", "r²SCAN relaxation in a fixed cell, 6 runs (cell with vacuum): from 17 s (36 atoms, 9 k-points, 2 steps) to 3.0 min (54 atoms, 30 k-points, 6 steps) on 16 vCPUs (AMD EPYC), summing to 7.1 min.", "r²SCAN single point, 6 runs: from 12 s (6 atoms, 104 k-points) to 58 s (36 atoms, 16 k-points, cell with vacuum) on 4 vCPUs (AMD EPYC), summing to 3.0 min.", "r²SCAN single point, 6 runs: from 25 s (36 atoms, 8 k-points, cell with vacuum) to 2.6 min (54 atoms, 56 k-points, cell with vacuum) on 16 vCPUs (AMD EPYC), summing to 6.8 min.", "r²SCAN single point with band energies, 3 runs (cell with vacuum): from 45 s (36 atoms, 16 k-points, bands at 28 k-points) to 3.4 min (54 atoms, 56 k-points, bands at 21 k-points) on 16 vCPUs (AMD EPYC), summing to 5.7 min.", "r²SCAN single point with band energies, 2 runs (6 atoms, bands at 1 k-point): 9 s (64 k-points) and 10 s (147 k-points) on 4 vCPUs (AMD EPYC).", "HSE06 single point with band energies (6 atoms, 147 k-points, bands at 3 k-points): 35 s on 16 vCPUs (AMD EPYC).", "HSE06 single point, 3 runs (cell with vacuum): from 3.0 min (24 atoms, 9 k-points) to 56 min (36 atoms, 12 k-points) on 16 vCPUs (AMD EPYC), summing to 83 min.", "Together these used 30 vCPU-hours.", "These runs were for 3 cuts of its faces together."]}}